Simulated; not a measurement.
{"formula": "Sr2GaRuO6", "space_group": "Fm-3m", "property": "altermagnetism and spin splitting", "method": {"name": "r²SCAN", "program": "dft", "known_error": "Its classing of a given order agreed with a second analysis for all 137 antiferromagnets in our tests, so it is as sure as the calculated order and structure."}, "notes": ["These values belong to the calculated collinear order, which may well not be the real one, and another order would have others.", "The remaining notes are on the crystal's structure and ground state.", "r²SCAN can choose the wrong magnetic order, or give one to a crystal that really has none."], "caution": "The crystal's structure or ground state is in some doubt; see the notes after the results.", "values": {"is_altermagnet": false, "largest_spin_moment_within_a_sphere_μB": 1.52}, "structure": {"cell": {"a": 7.804}, "sites": [["Sr", "8c", 0.25, 0.25, 0.25], ["Ga", "4a", 0, 0, 0], ["Ru", "4b", 0.5, 0.5, 0.5], ["O", "24e", 0.2511, 0, 0]], "relaxed_in": "r²SCAN", "starting_structure": "a calculated one from the Alexandria database"}, "ground_state": {"method": "r²SCAN", "program": "dft", "energy_above_hull_meV_per_atom": 0, "magnetic_order": "antiferromagnetic"}, "notes_on_the_results": {"notes": ["In the calculated order, spins are opposed in 2/3 of the Ru–Ru pairs at 5.52 Å and in none at 7.80 Å. The real crystal's pattern can be another.", "It isn't an altermagnet, since a translation takes one spin's atoms to the other's, which makes the two spins' bands the same at every k-point. None of the orders that were searched is one.", "The remaining notes are on the crystal's structure and ground state.", "Without a U, the gap in r²SCAN of a compound with moments on an open d shell can be several times too narrow.", "The ground state leaves out spin–orbit coupling, which is strong on Ru, and can change or remove the moments, and with them the order and any gap."]}}